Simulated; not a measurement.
{"formula": "La3Au4Ga2", "space_group": "C2/m", "property": "optical response and colour of a metal", "method": {"name": "r²SCAN", "program": "dft", "known_error": "In our tests on 21 metals, its reflectance near 633 nm missed the measured one by 4 percentage points in the median, but by 19 to 28 in copper, TiN and AuAl₂, and in an earlier test by 38 in VN."}, "notes": ["The spectrum is that of independent particles, without local fields or spin–orbit coupling. The free electrons' damping isn't calculated, but taken as 0.1 eV. The transitions between bands are smeared by 0.1 eV, and their lifetimes, which would smooth peaks and dips, are left out.", "A reflectance is a flat surface's at normal incidence, and the colour is that of its mirror reflection in daylight. They and ε are means over polarisations. The film is free-standing and has that mean ε, and the sunlight is AM1.5G. The sphere is far smaller than the wavelength, and a value for a range is a mean over photon energy.", "r²SCAN puts the filled d bands of Au too high, so any transitions from them begin too low, in a true metal by some tenths of an eV. r²SCAN misplaces the f levels of La, so the transitions from or to them are unreliable.", "The lowest plasmon is taken as the first energy at which ε₁ rises through zero with an ε₂ under 2, or under 5 if that zero is sharp. The strongest peak of energy loss can lie far higher. Over 8 eV ε₁ often grazes zero, so the plasmon can be many eV wide, and another zero could have counted. Its energy hasn't been tested against measurement."], "values": {"unscreened_plasma_energy_of_free_electrons_eV": 3.59, "least_unscreened_plasma_energy_over_polarisations_eV": 3.27, "polarisation_of_plasmon_and_onset": "in the direction in which the crystal conducts best", "lowest_plasmon_eV": 12.35, "interband_onset_eV": null, "reflectance_percent": {"450 nm": 45, "550 nm": 54, "633 nm": 60, "650 nm": 61}, "permittivity_at_633_nm": {"ε1": -7.1, "ε2": 15}, "interband_ε2": {"0.5 eV": 63, "0.75 eV": 52, "1 eV": 39, "1.25 eV": 29, "1.5 eV": 22, "2 eV": 14, "3 eV": 7.3, "5 eV": 8.4}, "plasmonic_quality_−ε1/ε2_at_633_nm": 0.47, "colour_CIELAB": {"L*": 79, "a*": 1, "b*": 10, "C*": 10}, "sunlight_absorbed_by_an_opaque_piece_percent": 40, "daylight_through_a_10_nm_film_percent": 34, "width_of_hyperbolic_range_eV": 0.0, "absorption_of_a_small_sphere_in_water_um2_per_um3": {"400 to 700 nm": 25, "700 to 1350 nm": 5.4}, "mean_interband_ε2_from_800_to_2500_nm": 39}, "structure": {"cell": {"a": 11.171, "b": 4.634, "c": 8.902, "beta": 112.34}, "sites": [["La", "2a", 0, 0, 0], ["La", "4i", 0.3493, 0, 0.3214], ["Au", "4i", 0.0814, 0, 0.401], ["Au", "4i", 0.2853, 0, 0.9343], ["Ga", "4i", 0.3616, 0, 0.6905]], "relaxed_in": "r²SCAN", "starting_structure": "a calculated one from the Alexandria database"}, "ground_state": {"method": "r²SCAN", "program": "dft", "energy_above_hull_meV_per_atom": 17, "magnetic_order": "none"}, "notes_on_the_results": {"notes": ["The free electrons' plasma energy is 3.59 eV (3.8 along b, 3.7 at 24° from c and 3.3 at 46° from a). The plasmon is given for light polarised in the direction in which the crystal conducts best. That polarisation's ε₁ first rises through zero at 3.10 eV, but with an ε₂ of 7.1 that is too damped to count as a plasmon. The lowest zero that is sharp, or has little loss, is the plasmon at 12.35 eV.", "Up to 8 eV, the mean ε₂ of the transitions between bands has a local peak of 9.0 at 4.4 eV. For light polarised in the direction in which the crystal conducts best, the ε₂ of the transitions between bands is already over 1 at 0.3 eV, the lowest energy that is looked at, so no onset is given. A clear window, in which it stays under 1 just above the plasmon, is looked for only where the plasmon lies under 5 eV.", "At 633 nm, depending on the polarisation, the reflectance runs from 59 to 63%, a contrast of 4 points.", "The absorption of a small sphere of it in water has no strong, clear peak between 0.5 and 5 eV, but rises to 56 μm² per μm³ by 5 eV. The sphere's plasmon needs ε₁ near −3.5 and a small ε₂.", "From 4.55 eV to 4.73 eV, ε₁ is negative for one polarisation and positive for another, and that is the widest of several such stretches. But to count as hyperbolic it has to be larger in size than ε₂ in both, and no such range is 0.05 eV wide. Within that stretch it comes nearest at 4.64 eV, where ε is −0.36 + 8.2i nearly perpendicular to the ab plane and 0.39 + 9.1i along b."]}, "run_times": {"this_property": ["r²SCAN single point with independent-particle optics (9 atoms, 288 k-points, 165 bands, k·p interpolation between the k-points): 3.8 min on 4 vCPUs (AMD EPYC)."]}}